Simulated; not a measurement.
{"formula": "Ag2SiTe3", "space_group": "Cc", "property": "dielectric response", "method": {"name": "r²SCAN perturbation theory for the field, and r²SCAN+rVV10 finite displacements for the vibrations, at 0 K", "program": "dft"}, "notes": ["In our tests on crystals that have gaps under 1.5 eV and no Pb or Bi, the electronic permittivity was up to 40% off.", "The indices and the reflectance, at normal incidence, hold well below the gap and above the vibrations, and the polarisability is by Clausius and Mossotti's relation. A single permittivity is a mean over directions, and the single index and the reflectance follow from the mean electronic permittivity. The principal indices are listed lowest first, and the birefringence is their spread.", "Tensors have x along a and y in the plane of a and b, and a Born tensor is that of the atom at its site's listed position, with a row for each direction of the field. An element's sites are numbered in the structure's order.", "The listed frequencies are harmonic, at Γ and transverse, with each degenerate set given once. Stability away from Γ wasn't calculated.", "The static permittivity is for a cell that keeps its shape, so it leaves out any part from a piezoelectric strain.", "The values leave out spin–orbit coupling.", "The remaining notes are on the crystal's structure and ground state.", "r²SCAN+rVV10 puts Cu's and Ag's filled d levels too high, so such a compound's gap is typically 0.6 to 1.1 eV too narrow, and can close.", "With spin–orbit coupling a gap in r²SCAN+rVV10 is usually too narrow, so it needn't be nearer the real one than the gap without."], "caution": "Some of these results are doubtful; see the notes after them.", "structure": {"cell": {"a": 7.431, "b": 13.48, "c": 7.399, "beta": 105.87}, "sites": [["Ag", "4a", 0, 0.0958, 0], ["Ag", "4a", 0.0325, 0.2654, 0.5385], ["Si", "4a", 0.0421, 0.42, 0.0421], ["Te", "4a", 0.3884, 0.4161, 0.1143], ["Te", "4a", 0.3988, 0.0695, 0.1777], ["Te", "4a", 0.4135, 0.2321, 0.6507]], "relaxed_in": "r²SCAN+rVV10", "starting_structure": "a guess, made by putting other elements into another crystal's structure, and relaxing or resizing it with learned potentials"}, "values": {"static_permittivity": 12.8, "electronic_permittivity": 10.8, "ionic_permittivity": 1.97, "refractive_index": 3.28, "principal_refractive_indices": [3.153, 3.288, 3.405], "birefringence": 0.252, "reflectance_below_the_gap": 0.284, "electronic_polarisability_Å3_per_formula_unit": 32.6, "static_permittivity_tensor": [[12.1, 0, -0.2], [0, 12.4, 0], [-0.2, 0, 13.8]], "electronic_permittivity_tensor": [[10.1, 0, -0.4], [0, 10.8, 0], [-0.4, 0, 11.5]], "born_charges_e": [{"site": "Ag1", "mean": 1.08, "tensor": [[0.94, -0.12, 0.19], [0.14, 1.21, -0.02], [0.12, -0.04, 1.09]]}, {"site": "Ag2", "mean": 1.13, "tensor": [[1.17, -0.01, 0.09], [0.17, 1.09, 0.05], [-0.04, -0.3, 1.12]]}, {"site": "Si", "mean": 2.5, "tensor": [[2.48, 0.19, -0.28], [-0.22, 2.41, -0.62], [-0.3, 0.21, 2.61]]}, {"site": "Te1", "mean": -1.56, "tensor": [[-2.07, -0.02, -0.31], [0.28, -1.33, 0.07], [-0.29, -0.03, -1.28]]}, {"site": "Te2", "mean": -1.61, "tensor": [[-1.02, 0.47, 0.15], [0.28, -1.52, -0.53], [0.31, -0.66, -2.3]]}, {"site": "Te3", "mean": -1.54, "tensor": [[-1.5, 0.3, 0.16], [0.26, -1.86, -0.24], [0.2, 0, -1.25]]}], "infrared_active_frequencies_cm-1": [16, 25, 29, 31, 38, 43, 52, 59, 61, 75, 87, 93, 104, 109, 111, 116, 119, 133, 135, 137, 139, 141, 144, 148, 151, 152, 155, 263, 303, 319, 336, 369, 373], "permittivity_that_each_adds": [0.08, 0.0, 0.02, 0.01, 0.02, 0.0, 0.24, 0.03, 0.0, 0.06, 0.24, 0.02, 0.03, 0.01, 0.0, 0.06, 0.01, 0.03, 0.09, 0.03, 0.04, 0.05, 0.01, 0.03, 0.01, 0.03, 0.03, 0.38, 0.02, 0.2, 0.03, 0.02, 0.17], "other_optical_frequencies_cm-1": [], "highest_polar_longitudinal_frequency_cm-1": 382}, "ground_state": {"method": "r²SCAN+rVV10", "program": "dft", "energy_above_hull_meV_per_atom": 21, "magnetic_order": "none"}, "notes_on_the_results": {"notes": ["The least direct gap is only 0.71 eV in r²SCAN, whose gaps are usually too narrow, so the electronic permittivity and the figures that follow from it may be too large. In our tests r²SCAN's ε∞ was 7% above measurement in GaAs, but 29% in Cu₂O, whose band edge has d states.", "Of the 1.97 that the ions add to the mean permittivity, 0.38 comes from the vibration at 263 cm⁻¹ (kinetic energy 85% Si and 15% Te), 0.24 from that at 87 cm⁻¹ (66% Ag and 32% Te) and 0.24 from that at 52 cm⁻¹ (52% Ag and 44% Te). The polar vibrations' mean frequency, weighted by what each adds and taken over inverse squares, is 93 cm⁻¹. That leaves out those under 29 cm⁻¹, which together add only 0.08.", "The lowest optical vibration's kinetic energy is 59% Ag and 40% Te, and the highest one's 89% Si and 11% Te.", "The lowest frequency is too near zero to tell whether the crystal would distort, since for such a vibration a real one under 20 cm⁻¹ can't be told from an imaginary one.", "The remaining notes are on the crystal's structure and ground state.", "Another structure of this formula, one built by analogy with a form of Ag₂SiS₃, in space group P2_1/c, lies 6 meV per atom below the crystal."], "on_the_method": {"known_error": "In our tests against measurements, in r²SCAN, electronic permittivities over 5, in transition metals' compounds, were typically 16% too high (12 crystals), and static ones under 20 in those compounds were 13% off (10, mostly measured at room temperature)."}}, "run_times": {"this_property": ["r²SCAN+rVV10 finite-difference Γ-point phonons with their ground state (12 atoms, 5×5×5 k-mesh): 8.6 min on 16 vCPUs (AMD EPYC).", "r²SCAN DFPT permittivity and Born charges with their ground state (12 atoms, 5×5×5 k-mesh, further k-points of its own for the field's response): 4.7 min on 16 vCPUs (AMD EPYC).", "Together these used 3.5 vCPU-hours."]}}